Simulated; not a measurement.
{"formula": "PbSnTe2", "space_group": "R-3m", "property": "vacancy", "of": {"defect": "Sn vacancy", "charge": 0}, "method": {"name": "r²SCAN+rVV10 supercell, relaxed in a fixed cell", "program": "dft", "known_error": "In 25 pure metals the vacancy's energy was 0.3 eV from the measured one on average and up to 1.1 eV off, and five vacancies other than O's in compounds with a gap were 0.2 to 1.1 eV too low; no alloy or metallic compound was checked, and of magnetic compounds only two oxides, whose O vacancies were 0.3 and 0.9 eV too high."}, "notes": ["It is in a supercell of 64 atoms that repeats every 12.8 Å.", "In the compound the chemical potential of Sn is at most its element's, and wherever it is lower, the vacancy costs less by as much.", "This functional tends to spread holes that may really be localised, with a distortion and a deep level, and no starting structure was made to localise a single one.", "Only the neutral defect was calculated, though in a crystal with a gap a charged one may cost less.", "The values leave out spin–orbit coupling.", "The remaining notes are on the crystal's structure and ground state.", "Without spin–orbit coupling, the gap in r²SCAN+rVV10 of a compound of Pb, Bi or Po can be far wider than the real one, as it is in PbTe and Bi₂Te₃.", "With spin–orbit coupling a gap in r²SCAN+rVV10 is usually too narrow, so it needn't be nearer the real one than the gap without."], "caution": "Some of these results are doubtful; see the notes after them.", "values": {"formation_energy_with_its_atom_put_in_its_element_eV": 0.7, "the_same_with_no_atom_moved_eV": 0.91, "element_as": "grey Sn (space group Fd-3m)", "change_of_net_moment_muB": 0.0}, "structure": {"cell": {"a": 4.534, "c": 22.218}, "sites": [["Pb", "3a", 0, 0, 0], ["Sn", "3b", 0, 0, 0.5], ["Te", "6c", 0, 0, 0.2473]], "relaxed_in": "r²SCAN+rVV10", "starting_structure": "a calculated one from the Materials Project"}, "ground_state": {"method": "r²SCAN+rVV10", "program": "dft", "energy_above_hull_meV_per_atom": 5, "magnetic_order": "none"}, "notes_on_the_results": {"notes": ["Relaxing moves the nearest atoms: 6 Te by 0.02 Å outwards.", "The crystal's gap in r²SCAN+rVV10 is 0.52 eV, and the vacancy leaves 2.0 holes in the valence band or near it. Electrons or holes crowd the band of so small a cell, and an estimate of that, 0.57 eV, has been taken off the energy. Even so, the vacancy's energy can lie 0.5 eV from a lone one's.", "A learned potential (PET-OMat) gave DFT its first guess, and found no other low minimum by pushing the atoms around this vacancy. Two further starting structures for DFT had a new bond between two of the vacancy's anions. Those gave no clearly lower form."]}, "run_times": {"this_property": ["The learned potential PET-OMat, relaxations of a supercell with a vacancy (63 atoms, 1 defect position): 29 s on 16 vCPUs (AMD EPYC).", "r²SCAN+rVV10 relaxation in a fixed cell, 4 runs (4 k-points): from 27 s (64 atoms, 4 steps) to 88 s (63 atoms, 9 steps) on 16 vCPUs (AMD EPYC), summing to 3.7 min.", "r²SCAN+rVV10 single point, 8 runs (63 atoms): from 22 s (4 k-points) to 50 s (4 k-points, spin-polarised) on 16 vCPUs (AMD EPYC), summing to 5.6 min.", "r²SCAN+rVV10 single point, 2 runs (4 atoms): 6 s (64 k-points) and 13 s (432 k-points) on 4 vCPUs (AMD EPYC).", "Together these used 2.6 vCPU-hours.", "Its runs, timed or not, include those on the perfect crystal, but not any shared ones behind its element's energy."]}}